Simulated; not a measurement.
{"formula": "BeGeAs2", "space_group": "I-42d", "property": "spin–orbit splittings at the band edges", "method": {"name": "r²SCAN with spin–orbit coupling", "program": "dft", "known_error": "In our tests on 11 semiconductors with no atom heavier than tellurium, r²SCAN's split-off energies were typically 5% under the measured ones (in Carrier and Wei, arXiv:cond-mat/0403409), while its gaps are usually too narrow, and its spin splittings have had only one test against measurement (Sakano et al., arXiv:1205.3005)."}, "notes": ["The bands, and so the gap, were made self-consistent with spin–orbit coupling, with no atom moved.", "Coordinates of k are in the reciprocal axes of the conventional cell."], "values": {"r²SCAN_gap_without_the_coupling_eV": 0.92, "r²SCAN_gap_with_the_coupling_eV": 0.82, "valence_top_at": "Γ", "conduction_bottom_at": "near k = (0, 0, 0.89)", "valence_split_off_energy_eV": 0.31, "valence_spin_splitting_meV": 0, "valence_spin_splitting_coefficient_α_eV_Å": 0.06, "conduction_spin_splitting_meV": 1}, "structure": {"cell": {"a": 5.399, "c": 10.85}, "sites": [["Be", "4a", 0, 0, 0], ["Ge", "4b", 0, 0, 0.5], ["As", "8d", 0.2217, 0.25, 0.125]], "relaxed_in": "r²SCAN", "starting_structure": "a calculated one from the Materials Project"}, "ground_state": {"method": "r²SCAN", "program": "dft", "energy_above_hull_meV_per_atom": 0, "magnetic_order": "none"}, "notes_on_the_results": {"notes": ["Without the coupling, the valence edge at Γ has three levels within 35 meV. With it, the second pair of levels there lies 24 meV lower than the first, and the third 322 meV lower. That fits one threefold level which the crystal field has split, with a split-off energy of 309 meV, though the levels' orbitals weren't examined.", "Without the coupling, the conduction edge isn't a threefold level that lies clear of the other bands, so it gets no split-off energy.", "Spins at the valence edge: the band's two branches lie within 1 meV of each other. Near Γ they part by 2αk, with a linear coefficient α of 0.06 eV Å across [0 0 1] and next to nothing along it. The two branches carry next to no spin.", "Spins at the conduction edge: the band's two branches lie within 1 meV of each other. The edge lies 0.065 Å⁻¹ from the zone-boundary point k = (0, 0, 1), where time reversal makes them meet, and 37 meV lower than the band there. That is more than the splitting, so the edge has been moved by something else, and no Rashba coefficient describes it.", "The remaining notes are on the crystal's structure and ground state.", "At its size, the gap in r²SCAN is typically 20 to 40% too narrow, by our tests, and can be under half the real one."]}, "run_times": {"this_property": ["r²SCAN+SOC single point with band energies (8 atoms, 5×5×5 k-mesh, with a search for the band edges): 91 s on 16 vCPUs (AMD EPYC)."]}}